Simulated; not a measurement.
{"formula": "ScHf3Zn4", "space_group": "Pmmm", "property": "relaxed structure and formation energy", "method": {"name": "r²SCAN", "program": "dft", "known_error": "On alloys and other crystals with few anions or none in our tests, it missed measured formation enthalpies by 0.05 eV per atom and volumes by 1.5% on average. Its competing phases and elements may have used any of our builds. Put on one zero, their energies agreed within 0.13 meV per atom in nine of ten, but about one magnetic run in fifty ended in another state."}, "notes": ["A learned potential took the relaxation's first steps, and DFT finished it. No distortion of lower symmetry was looked for, except any that an order of spins or orbitals brings, so the crystal may be unstable against one.", "The values with spin–orbit coupling rest on a further run, with no atom moved. All the others leave it out.", "The hull is built from a list of measured and predicted phases of these elements, in the same method. Most of those were relaxed by a learned potential and then loosely by DFT, which in a few left the potential's cell as it was.", "In our tests the cohesive energies of 22 transition metals missed by 0.4 eV per atom on average, and a compound carries its elements' errors in proportion.", "The states at the Fermi level are averaged over about 0.1 eV.", "A label such as Hf1 counts that element's sites, in the structure's order.", "The formation energy is relative to hcp Sc (ferromagnetic in r²SCAN, unlike the real metal; the moments lower that metal by about 40 meV per Sc atom), hcp Hf and hcp Zn.", "Our list of phases has no other structure of this formula, so none was compared."], "values": {"formation_energy_eV_per_atom": -0.267, "energy_above_hull_meV_per_atom": 23, "cohesive_energy_eV_per_atom": 3.89, "band_gap_eV": 0.0, "states_at_fermi_level_per_eV_per_atom": 0.59, "unenhanced_sommerfeld_coefficient_mJ_per_K2_per_mol_of_atoms": 1.39, "density_g_per_cm3": 9.82, "volume_Å3_per_atom": 17.8, "magnetic_order": "none", "formation_energy_with_spin_orbit_eV_per_atom": -0.267, "band_gap_with_spin_orbit_eV": 0.0, "states_at_fermi_level_with_spin_orbit_per_eV_per_atom": 0.6, "dimensions_of_bonding": 3, "is_polar": false, "nearest_neighbours_Å": {"Hf–Zn": 2.85, "Sc–Zn": 2.85}, "neighbours": {"Sc": "8 Zn at 2.85 Å, 2 Sc at 3.28 Å and 4 Hf at 3.30 Å", "Hf1": "8 Zn at 2.85 Å and 6 Hf (2 at 3.28 and 4 at 3.29 Å)", "Hf2": "8 Zn at 2.85 Å, 4 Hf (2 at 3.28 and 2 at 3.29 Å) and 2 Sc at 3.30 Å", "Zn1": "4 Sc at 2.85 Å, 4 Hf at 2.85 Å and 6 Zn (2 at 3.28 and 4 at 3.29 Å)", "Zn2": "8 Hf at 2.85 Å and 6 Zn (2 at 3.28 and 4 at 3.30 Å)", "Zn3": "2 Sc at 2.85 Å, 6 Hf at 2.85 Å and 6 Zn (2 at 3.28, 2 at 3.29 and 2 at 3.30 Å)"}, "lowest_mixture_of_other_formulas": [{"formula": "Hf2Zn", "space_group": "I4/mmm", "share_of_atoms": 0.422, "formation_energy_eV_per_atom": -0.202, "structure_is_from": "the Materials Project"}, {"formula": "ScZn2", "space_group": "P6/mmm", "share_of_atoms": 0.375, "formation_energy_eV_per_atom": -0.407, "structure_is_by_analogy": true}, {"formula": "Hf6Zn7", "space_group": "R-3m", "share_of_atoms": 0.203, "formation_energy_eV_per_atom": -0.256, "structure_is_from": "OQMD"}], "energy_above_that_mixture_meV_per_atom": 23}, "structure": {"cell": {"a": 3.281, "b": 4.655, "c": 9.323}, "sites": [["Sc", "1a", 0, 0, 0], ["Hf", "1c", 0, 0, 0.5], ["Hf", "2r", 0, 0.5, 0.2503], ["Zn", "1f", 0.5, 0.5, 0], ["Zn", "1h", 0.5, 0.5, 0.5], ["Zn", "2s", 0.5, 0, 0.2494]], "relaxed_in": "r²SCAN", "before_relaxation": {"source": "a calculated one from the Alexandria database", "space_group": "Pmmm", "cell": {"a": 3.311, "b": 4.679, "c": 9.373}, "sites": [["Sc", "1a", 0, 0, 0], ["Hf", "1c", 0, 0, 0.5], ["Hf", "2r", 0, 0.5, 0.2505], ["Zn", "1f", 0.5, 0.5, 0], ["Zn", "1h", 0.5, 0.5, 0.5], ["Zn", "2s", 0.5, 0, 0.249]]}}, "notes_on_the_results": {"notes": ["No lower state came from starting with parallel or opposed spins."]}, "run_times": {"relaxation_and_ground_state": ["The learned potential PET-MAD, first guess at the structure, which DFT may not use (8 atoms): 19 s on 4 vCPUs (Intel Xeon).", "r²SCAN single point, 8 runs (8 atoms): from 8 s (224 k-points, light settings) to 19 s (616 k-points) on 4 vCPUs, summing to 1.8 min.", "r²SCAN single point, 5 runs (16 atoms, spin-polarised, light settings): from 13 s (108 k-points) to 19 s (112 k-points) on 16 vCPUs (AMD EPYC), summing to 78 s.", "r²SCAN relaxation (8 atoms, 252 k-points, 4 steps): 8 s on 16 vCPUs (AMD EPYC).", "r²SCAN single point with band energies (8 atoms, 288 k-points, bands at 269 k-points): 9 s on 16 vCPUs (AMD EPYC).", "r²SCAN single point with density of states (8 atoms, 180 k-points, 1,440-point k-mesh for the density of states): 12 s on 16 vCPUs (AMD EPYC).", "r²SCAN+SOC single point with density of states (8 atoms, 180 k-points, 1,440-point k-mesh for the density of states): 38 s on 16 vCPUs (AMD EPYC).", "Together these used 47 vCPU-minutes."]}}